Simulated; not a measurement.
{"formula": "Cs3AmF8", "space_group": "I4/mmm", "property": "orbital make-up of the electronic states", "method": {"name": "r²SCAN, with Löwdin's projections of the states", "program": "our DFT code", "known_error": "In our tests on 61 crystals, our DFT code and VASP agreed within 0.05 eV on a centre and 1 point on a share nine times in ten, but another choice of orbitals often changes a share by 10 to 60% of itself, and typically moves a centre by 0.1 eV, or by 0.3 for an early metal's d and 0.7 for a metal's p."}, "notes": ["Our DFT code projects the states on free atoms' orbitals, made orthogonal by Löwdin's method, and our own script averages over energy, so counts and shares are approximate.", "A shell's centre is the mean energy of the middle 80% of its filled states, over all its element's atoms, and its marks are the means around their 10% and 90% points. Its count includes its share of the bonds, so a formally empty shell has one too.", "What a shell has below the lowest energy that is counted, as in the 2s bands of N, O and F, is left out, so its count can be short.", "Energies are from the valence-band top, and states are counted down to −12 eV, or −17 for Cs 5p. A shell may have gaps between its marks, so its centre is a mean and needn't be a level. Weight in a distant band can pull a mark far out, and the centre too.", "In reality the 5f states of Am are much changed by spin–orbit coupling and by correlation, which are left out, so their figures are only a rough guide.", "The shares of the highest filled and the lowest empty state are means over any states that are degenerate with them. Those within 0.3 eV can differ, since a flatter band nearby can outweigh that state.", "The rest of the states lies in shells that aren't named, such as most elements' outer s, or in no orbital, as between the atoms. Most metals' empty p shells aren't projected on, so their neighbours' counts and shares take in part of that weight.", "The empty d shell of Cs isn't projected on, so the other atoms' shares take in part of that weight.", "The d shell of Am is wide enough to take in part of the neighbours' states, so its weight in the filled states can be too high.", "These states are calculated without spin–orbit coupling, which would split Cs 5p.", "The remaining notes are on the crystal's structure and ground state.", "Nearly all the compounds of Am from which the hull is built are copies of like elements' compounds, so a missing competing phase is likelier than usual.", "A partly filled 5f shell has several states in r²SCAN, and a calculation can end in one that is up to 0.1 eV per atom above the lowest, with another gap and another ranking of the magnetic orders. In our tests against measurement, r²SCAN bound trivalent americium too weakly, by about 0.8 eV for each Am atom, and tetravalent by 0.4. So it can make americium divalent where it really isn't.", "r²SCAN puts the filled 5f levels of americium too high and the empty ones too low, so the real gap may be much wider than r²SCAN's, as it was by 1.5 to 2 eV in our tests of three dioxides.", "r²SCAN can choose the wrong magnetic order, or give one to a crystal that really has none."], "caution": "The crystal's structure or ground state is in some doubt; see the notes after the results.", "values": {"filled_shells": {"Cs 5p": {"electrons_per_atom": 5.9, "centre_eV": -5.16, "lower_mark_eV": -5.5, "upper_mark_eV": -3.7}, "Am 6d": {"electrons_per_atom": 1.1, "centre_eV": -3.06, "lower_mark_eV": -4.3, "upper_mark_eV": -2.7}, "Am 5f": {"electrons_per_atom": 5.5, "centre_eV": -1.72, "lower_mark_eV": -2.9, "upper_mark_eV": -0.4}, "F 2p": {"electrons_per_atom": 5.5, "centre_eV": -1.9, "lower_mark_eV": -3.3, "upper_mark_eV": -0.8}}, "shares_within_0.3_eV_of_the_valence_band_top_percent": {"F 2p": 50, "Am 5f": 45, "the rest": 5}, "shares_within_0.3_eV_of_the_conduction_band_bottom_percent": {"Am 5f": 72, "F 2p": 25, "the rest": 3}, "shares_of_the_highest_filled_state_percent": {"F 2p": 53, "Am 5f": 43, "the rest": 5}, "shares_of_the_lowest_empty_state_percent": {"Am 5f": 75, "F 2p": 22, "the rest": 3}, "other_spins_edge_below_the_valence_band_top_eV": 0.71, "other_spins_edge_above_the_conduction_band_bottom_eV": 1.4, "top_and_bottom_have_opposite_spins": false}, "structure": {"cell": {"a": 6.411, "c": 12.767}, "sites": [["Cs", "2a", 0, 0, 0], ["Cs", "4d", 0, 0.5, 0.25], ["Am", "2b", 0, 0, 0.5], ["F", "16m", 0.1951, 0.1951, 0.3994]], "relaxed_in": "r²SCAN", "starting_structure": "a guess, made by putting other elements into another crystal's structure, with its cell estimated from like compounds, by learned potentials and a fit to DFT's volumes"}, "ground_state": {"method": "r²SCAN", "program": "our DFT code", "energy_above_hull_meV_per_atom": 0, "magnetic_order": "ferromagnetic", "kind_of_order_is_decided_in_this_method": false}, "notes_on_the_results": {"notes": ["The highest energy at which Cs 5p holds most of the states is −4.85 eV, and the next band begins 1.55 eV above that.", "The remaining notes are on the crystal's structure and ground state.", "The ground state's moments on americium are the spins alone, without the orbital moments that spin–orbit coupling brings. The real moments on americium, and their order, may be quite different, or they may vanish.", "The magnetic order is undecided, since the lowest states are too close to rank with confidence."]}, "run_times": {"this_property": ["Our DFT code, r²SCAN single point with density of states (12 atoms, 5×5×5 k-mesh, 10×10×10 k-mesh for the density of states, spin-polarised): 21 s on 16 vCPUs (AMD EPYC)."]}}